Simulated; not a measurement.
{"formula": "Tl2Rh2US6", "space_group": "C2/m", "property": "band gap", "method": {"name": "HSE06, without phonons or spin–orbit coupling", "program": "dft", "known_error": "We have no test on such magnets, and in our tests on four magnetic dioxides of actinides HSE06 missed the measured gap by 0.3 eV on average."}, "notes": ["Whether the gap is direct is judged in the zone of the magnetic cell, which is twice as large as the crystal's primitive cell and folds its bands.", "Spin–orbit coupling, which is left out, may narrow this gap.", "In our tests on 202 insulators with thallium, it took 0.15 eV off the gap in the median, and up to 1.0.", "HSE06 with spin–orbit coupling isn't set up here for magnets.", "The remaining notes are on the crystal's structure and ground state.", "A partly filled 5f shell has several states in r²SCAN, and a calculation can end in one that is up to 0.1 eV per atom above the lowest, with another gap and another ranking of the magnetic orders.", "The ground state's moments on uranium are the spins alone, without the orbital moments that spin–orbit coupling brings. The real moments on uranium, and their order, may be quite different, or they may vanish.", "r²SCAN puts the filled 5f levels of uranium too high and the empty ones too low, so the real gap may be much wider than r²SCAN's.", "r²SCAN can choose the wrong magnetic order, or give one to a crystal that really has none."], "structure": {"cell": {"a": 6.13, "b": 10.824, "c": 7.907, "beta": 103.58}, "sites": [["Tl", "4g", 0, 0.1554, 0], ["Rh", "4h", 0, 0.3343, 0.5], ["U", "2c", 0, 0, 0.5], ["S", "4i", 0.315, 0, 0.3171], ["S", "8j", 0.2361, 0.1836, 0.6825]], "relaxed_in": "r²SCAN", "starting_structure": "a calculated one from the Alexandria database"}, "values": {"band_gap_eV": 1.26, "gap_type": "indirect", "least_direct_gap_eV": 1.34, "band_gap_with_spin_orbit_eV": null}, "ground_state": {"method": "r²SCAN", "program": "dft", "energy_above_hull_meV_per_atom": 30, "band_gap_eV": 0.09, "band_gap_with_spin_orbit_eV": 0.0, "magnetic_order": "antiferromagnetic"}, "run_times": {"this_property": ["HSE06 single point with band energies, 2 runs (22 atoms, 18 k-points, bands at 9 k-points, spin-polarised): 21 to 22 min each on 32 vCPUs (Intel Xeon).", "PBEsol+U single point, 2 runs (22 atoms, 8 k-points, spin-polarised): 20 s to 9.5 min each on 4 vCPUs (Intel Xeon).", "PBEsol+U search for the lowest filling of the orbitals (22 atoms, 8 k-points, spin-polarised, light settings): 5.6 min on 4 vCPUs (Intel Xeon).", "Together these used 24 vCPU-hours."]}}